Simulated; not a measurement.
{"formula": "Ba3Te2O9", "space_group": "P6_3/mmc", "property": "quasiparticle band gap", "method": {"name": "G₀W₀ from r²SCAN, without phonons or spin–orbit coupling, but for the values that name the coupling", "program": "dft", "known_error": "In our tests on 25 oxides such as SnO₂, CaO and LaAlO₃, G₀W₀ from r²SCAN missed 12 measured band gaps by 0.4 eV on average, either way, and lay 0.3 above 13 edges of absorption."}, "notes": ["For the gap with spin–orbit coupling, each band edge is moved as the coupling moves it in r²SCAN.", "Excitons absorb light below this gap: by some tens of meV in a covalent semiconductor, by up to several tenths of an eV in an oxide, and by 1 to 4 eV where molecular ions or separate groups, such as NO₂⁻ or VO₄³⁻, hold them.", "The DFT code gives the quasiparticle levels, and our own scripts extrapolate them in plane waves and k-points and interpolate them onto a denser mesh of k-points."], "structure": {"cell": {"a": 5.88, "c": 14.359}, "sites": [["Ba", "2c", "1/3", "2/3", 0.25], ["Ba", "4f", "1/3", "2/3", 0.5608], ["Te", "4e", 0, 0, 0.1495], ["O", "6h", 0.8572, 0.7144, 0.25], ["O", "12k", 0.1634, 0.3268, 0.0911]], "relaxed_in": "r²SCAN", "starting_structure": "a measured one from the Crystallography Open Database"}, "values": {"band_gap_eV": 5.28, "gap_type": "direct", "valence_top_at": "Γ", "conduction_bottom_at": "Γ", "least_direct_gap_eV": 5.28, "numerical_error_eV": 0.07, "quasiparticle_weight_at_valence_top": 0.77, "quasiparticle_weight_at_conduction_bottom": 0.83, "gap_between_the_same_states_in_r²SCAN_eV": 3.4, "gap_between_the_same_states_with_bare_exchange_eV": 13.0, "band_gap_with_spin_orbit_eV": 5.29, "least_direct_gap_with_spin_orbit_eV": 5.29}, "ground_state": {"method": "r²SCAN", "program": "dft", "energy_above_hull_meV_per_atom": 0, "band_gap_eV": 3.4, "band_gap_with_spin_orbit_eV": 3.41, "magnetic_order": "none"}, "notes_on_the_results": {"notes": ["On 18 k-points, with the screening and the empty bands cut off at 100 eV, G₀W₀'s gap is an unconverged 5.06 eV. Extrapolating the mesh, from 9 and 18 points, changes that by −0.01 eV. Extrapolating the basis, by runs with harder PAW files and cutoffs of up to 260 eV on a coarser mesh, and by a remainder that is fitted to higher cutoffs in small cells, changes it by +0.23 eV. The numerical error is about ±0.07 eV, mostly from the basis.", "Spin–orbit coupling changes r²SCAN's gap by under 0.02 eV."]}, "run_times": {"this_property": ["G₀W₀@r²SCAN quasiparticle energies with their ground state, 3 runs (28 atoms): from 65 s (4 k-points, 1,092 bands, 100 eV screening cutoff) to 2.4 min (4 k-points, 1,166 bands, 105 eV screening cutoff) on 4 vCPUs (Intel Xeon), summing to 5.4 min.", "G₀W₀@r²SCAN quasiparticle energies with their ground state, 2 runs (28 atoms): 1.8 min (18 k-points, 1,092 bands, 100 eV screening cutoff) and 2.3 min (4 k-points, 2,185 bands, 165 eV screening cutoff) on 16 vCPUs (Intel Xeon).", "G₀W₀@r²SCAN quasiparticle energies with their ground state (28 atoms, 4 k-points, 4,208 bands, 260 eV screening cutoff): 8.6 min on 60 vCPUs (Intel Xeon).", "r²SCAN single point with band energies (28 atoms, 32 k-points, bands at 4 k-points): 10 s on 16 vCPUs (Intel Xeon).", "r²SCAN+SOC single point with band energies (28 atoms, 32 k-points, with a search for the band edges over many further k-points): 30 s on 16 vCPUs (Intel Xeon).", "Together these used 10 vCPU-hours."]}}